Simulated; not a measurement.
{"material": "amorphous Ti₇₅La₂₅ oxide", "nominal_atomic_percent": {"La": 8.7, "O": 65.22, "Ti": 26.09}, "how_its_cells_were_made": "The learned potential PET-MAD-S 1.6 cooled 6 melts of about 100 atoms (starting temperature 3300 to 3700 K) at 73 to 80 K/ps, with its pressure corrected to DFT's, to 45% of their starting temperature, and then to 300 K in a few ps. VASP, in r²SCAN+rVV10 without spin, then relaxed each glass's atoms and volume at 0 K. Springs kept the hot anions from pairing. So fast a quench leaves more disorder than a real glass has, and the composition may really crystallise or unmix.", "cell": "Number 5 of 6. One cell's values scatter about the glass's.", "atoms_in_the_cell": {"La": 10, "O": 67, "Ti": 26}, "structure": {"method": "A learned potential's quench, last relaxed in r²SCAN+rVV10 by our DFT code.", "cubic_cell_side_angstrom": 10.877, "positions_angstrom": {"La": [[2.03, 0.15, 3.14], [10.72, 2.1, 7.33], [2.87, 0.37, 9.78], [7.54, 0.92, 9.57], [5.58, 4.91, 10.66], [7.3, 6.48, 6.78], [5.1, 8.61, 4.01], [9.92, 8.71, 8.7], [9.87, 9.57, 1.45], [4.59, 0.55, 6.35]], "O": [[3.18, 3.9, 3.03], [8.63, 9.45, 3.65], [5.21, 7.79, 6.68], [7.38, 3.2, 10.59], [8.51, 8.64, 6.41], [6.46, 0.08, 7.73], [1.91, 6.74, 6.72], [5.3, 7.29, 10.36], [1.6, 0.42, 6.99], [10.02, 6.76, 7.5], [9.17, 10.83, 7.97], [1.0, 2.48, 3.37], [5.97, 8.7, 1.44], [8.02, 1.92, 3.35], [6.76, 6.96, 4.26], [3.65, 7.09, 8.47], [4.03, 1.89, 8.17], [6.9, 8.14, 8.68], [7.86, 4.59, 5.06], [3.39, 7.7, 2.45], [3.5, 2.67, 5.66], [9.64, 2.25, 9.55], [4.61, 4.98, 6.8], [3.79, 4.37, 9.14], [9.62, 2.34, 1.4], [5.79, 9.96, 10.21], [8.46, 9.51, 10.47], [3.81, 9.81, 7.84], [4.73, 1.33, 0.21], [6.07, 2.2, 5.11], [10.46, 0.37, 3.15], [9.73, 2.88, 5.07], [7.85, 4.73, 2.14], [1.44, 2.38, 9.56], [1.11, 9.02, 2.29], [7.31, 5.18, 8.76], [0.31, 9.18, 5.59], [3.12, 9.83, 5.14], [10.34, 7.04, 1.84], [7.27, 0.84, 1.04], [3.7, 6.69, 4.7], [10.34, 4.47, 2.9], [8.45, 0.78, 5.54], [10.05, 4.26, 7.96], [0.39, 4.89, 5.59], [0.59, 8.08, 10.68], [5.19, 4.7, 4.25], [9.53, 5.01, 10.55], [3.81, 10.03, 1.47], [1.74, 5.85, 2.69], [2.72, 6.79, 0.32], [5.76, 3.13, 1.96], [3.41, 3.94, 0.52], [6.51, 10.11, 5.29], [6.02, 10.68, 2.99], [7.97, 2.73, 7.38], [3.33, 8.91, 10.13], [5.25, 5.98, 2.1], [0.2, 0.24, 10.85], [9.51, 6.74, 4.64], [7.92, 6.97, 0.54], [4.02, 1.5, 3.19], [2.26, 1.55, 1.16], [1.34, 8.88, 8.3], [0.89, 3.88, 0.63], [1.79, 3.85, 7.61], [1.3, 5.76, 9.23]], "Ti": [[7.82, 2.72, 5.61], [9.63, 8.47, 4.95], [4.15, 8.16, 0.8], [9.83, 4.85, 4.62], [9.14, 5.79, 1.21], [6.6, 5.44, 3.39], [8.7, 4.09, 9.18], [3.84, 2.41, 1.43], [10.04, 2.09, 3.23], [4.54, 2.94, 4.23], [3.55, 3.5, 7.45], [7.45, 2.62, 1.55], [0.04, 2.02, 10.87], [3.76, 6.54, 6.6], [3.66, 5.8, 3.14], [2.04, 7.54, 9.56], [7.53, 0.1, 3.93], [7.82, 10.4, 6.74], [4.87, 8.47, 8.6], [0.54, 5.63, 7.34], [2.1, 4.16, 9.88], [1.31, 4.04, 2.38], [5.54, 10.66, 1.13], [6.96, 8.35, 10.58], [1.32, 7.39, 1.58], [1.86, 9.61, 6.59]]}}, "density": {"method": "The volume that VASP's r²SCAN+rVV10 gave after the learned potential's quench.", "known_error": "It was 4% from the measured density (root mean square) in 45 oxide glasses and dense films.", "g_per_cm3": 4.78}, "thermal_conductivity": {"method": "Calculated by the harmonic theory of Allen and Feldman, in r²SCAN+rVV10 without spin, by our plane-wave PAW DFT code. That relaxed the cell's atoms again at its volume, to 0.003 eV/Å, and found its force constants by perturbation theory, at 500 eV and Γ. They were interpolated to 4×4×4 wavevectors, with the long-ranged forces of the Born charges. A mode's diffusivity sums its couplings to the others by the heat flux, and we gave that sum's delta function a Gaussian's standard deviation of 1.1 meV, which is four spacings of the lower half of the modes. The modes have Bose–Einstein statistics, and the structure is frozen at every temperature. Anharmonicity, the long free paths of sound waves, any electrons' heat and a film's interfaces are left out.", "known_error": "It usually reads low, and it failed its check on films. For about 55 bulk oxide glasses at room temperature, it gave a median 0.8 of the measured value, and 0.65 to 1.1 for eight in ten. About a quarter of those were measured as diffusivities, which we multiplied by our own heat capacities. For 19 oxide and nitride films the median was 0.8 too, but that range was 0.5 to 1.6, and it predicted the changes between one laboratory's films no better than assuming none. In–Zn and In–Ga–Zn oxides read 0.45 to 0.75, and no oxide of Hf or Zr could be checked. Other temperatures are nearly unchecked, and the cold values can be much lower still, as Si₃N₄'s was at 100 K.", "at_300_k_w_per_m_k": 0.956, "along_x_y_and_z_at_300_k_w_per_m_k": [0.977, 0.923, 0.968], "by_temperature_w_per_m_k": {"100 K": 0.448, "150 K": 0.639, "200 K": 0.781, "250 K": 0.883, "300 K": 0.956, "400 K": 1.05, "500 K": 1.1, "600 K": 1.13}}, "dielectric_response": {"method": "Perturbation theory in r²SCAN+rVV10 by our DFT code, on a shifted 2×2×2 mesh, with the ions' part from the harmonic modes at Γ. One soft mode can dominate that part in a cell.", "known_error": "These weren't themselves checked against measurements. In 356 oxide cells both constants were a median 2% above those of a method in VASP, whose static constant erred by about 25% against measured oxides. That one was 1.6 to 1.8 times too high for five of nine films with much La or Zr, and only 0.4 to 0.6 of the four highest measured constants, those of Nb₂O₅, SrTa₂O₆, LaLuO₃ and a bismuth borate.", "electronic_dielectric_constant": 5.02, "static_dielectric_constant": 28.2, "mean_born_charges_e": {"La": 4.44, "O": -2.57, "Ti": 4.91}}, "run_times": ["r²SCAN+rVV10 relaxation, perturbation theory with a field and Allen–Feldman sums in our DFT code (103 atoms): 700 s on 16 vCPUs (AMD EPYC)."]}